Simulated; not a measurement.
{"property": "hyperfine couplings of a paramagnetic defect, as ESR and ENDOR would see them", "host": "diamond", "formula": "C", "defect": "Be on a site of C next to a vacancy of C", "symbol": "Be_C–v_C", "charge": 1, "spin_S": "1/2", "method": "Every coupling is calculated by DFT, and not measured, in the plane-wave PAW program VASP 6.6.1 (a patched build), with the tensors as in Szász, Hornos, Marsman and Gali (Phys. Rev. B 88, 075202). Each is under its method's name: the screened hybrid HSE06; DD-PBE0, an unscreened hybrid with a share of 1/ε∞ = 0.173 of exact exchange (with ε∞ from r²SCAN in our DFT code); the meta-GGA r²SCAN; or the GGA PBEsol. With less exact exchange a trapped carrier tends to spread further. The cell has 216 sites, on r²SCAN's lattice from our DFT code, with the Γ point alone, a cutoff of 400 eV and the PAW files Be_sv and C. The starting structure and the spin came from an earlier search over sites, shapes and spins, in r²SCAN and HSE06 in our DFT code. HSE06 relaxed it at that spin, aiming at forces under 0.05 eV/Å. Each method was then made self-consistent at that one structure and spin, from HSE06's orbitals. The contact term includes VASP's perturbative term for the core's polarisation at C, which VASP finds with a GGA's potential in every method. The calculation is scalar-relativistic, with no spin–orbit coupling, and so has no g shift and no orbital term. It has no vibrations either. Nuclear spins, moments and abundances are from EasySpin's table, after Stone (IAEA INDC(NDS)-0658 and 0650).", "lab_check": "For nuclei other than transition-metal guests' own, the method passed its check against 73 measured couplings of 45 centres: HSE06's median error in a coupling's size was 7%, with 65 within 30%. DD-PBE0's was 7%, r²SCAN's 10% and PBEsol's 19%. HSE06's median error in 16 measured quadrupole couplings' sizes was 8%, and 58 of 71 centres had the point group of their source's model. Signs weren't checked, and many of the measured values were read from abstracts or from others' tables. Another 8 measured centres have no finished calculation.", "known_error": "In tests in HSE06 on a few centres, the largest coupling of the atom with the most spin changed by up to 7% in a cell twice as large (5 centres, in SiC, AlN, Si₃N₄ and HfO₂), by up to 3% with a higher cutoff and finer grids (9 centres), and by under 1% when relaxed further (10). In the first two of those tests, weaker couplings changed by up to 11% and 6%. All of those were at the Γ point. For five more centres in smaller cells of InGaZnO₄, In₂O₃ and ZnO, three of them at a mean-value point, the higher cutoff and finer grids changed none by over 4%. In narrower gaps the spin reaches further, and the errors are larger: for Se⁺ in Si, in PBEsol, 512 sites on a mesh changed the nearest Si's coupling by about 20%, and a weaker one by over a factor of two. Each PAW file was tested on a few small radicals or free ions, against all-electron X2C in PySCF in the same functional, with the coupling's operator by our own code. Each isotope below has VASP's error in a for the worst test with s-like spin, and for the worst with pure p or d spin, whose a comes from polarisation alone, where there was such a test. Those errors are percentages of the all-electron HSE06 value, and a positive one lies on the side away from zero. With p or d spin, much of r²SCAN's and PBEsol's difference from HSE06 in a is this error in the core's treatment, so b and the atoms' spins compare the functionals more fairly. The field gradients weren't tested in that way. Quadrupole couplings of B, Zn, Ga, Ge and In may be somewhat off. Searching 61 defects again, with three times the random moves, found a lower state at 7 of their 183 stable charges (4%).", "definitions": "Couplings are for H = S·A·I, with the state's whole spin S, and include the sign of the isotope's magnetic moment. The isotropic part a is the contact term. The axial part b is half of the dipolar principal value of largest size, so an axial tensor has a + 2b along its axis and a − b across it. At g = 2, 28.0 MHz splits a line by 1 mT. Vzz is the electric field gradient's principal value of largest size, and η is |Vxx − Vyy|/|Vzz|. In the methods other than HSE06, b and Vzz are from the principal values whose axes lie nearest to HSE06's. An atom's spin is the net spin, in electrons, of all the space that is nearer to it than to any other atom, so a vacancy's is shared among its neighbours. The parts by angular momentum are those within its PAW sphere, which misses much of a diffuse orbital and can take in some of a neighbour's. Places are in Å from the defect's middle. They and the axes are in the Cartesian frame of the primitive cell below. A small v is a vacancy.", "notes": ["In VASP its structure or its spin's place differs clearly from the start's, so it may not be the lowest state of this charge.", "The quadrupole coupling of Be may be somewhat too large, through its PAW file.", "In r²SCAN the a of Be is a little rough. "], "structure_in_HSE06": {"in_words": "One Be lies about midway between a 4-fold site of C and a 4-fold site of C, both empty, with 6 C at 1.95 to 2.07 Å.", "atoms_as_element_x_y_z_spin": ["Be 0.00 0.00 0.00 0.13", "C 1.31 1.34 0.54 0.05", "C 1.31 -0.54 -1.34 0.05", "C -1.37 0.49 1.39 0.01", "C -1.37 -1.39 -0.49 0.01", "C -0.55 1.38 -1.38 0.27", "C 0.50 -1.42 1.42 0.25"]}, "spin_on_all_atoms_by_element": {"HSE06": {"Be": 0.13, "C": 0.87}, "DD-PBE0": {"Be": 0.13, "C": 0.87}, "r²SCAN": {"Be": 0.11, "C": 0.89}, "PBEsol": {"Be": 0.12, "C": 0.88}}, "isotopes": {"⁹Be": {"I": "3/2", "γ/2π_MHz/T": -5.983, "Q_barn": 0.0529, "natural_abundance_percent": 100.0, "tests_on_radicals": {"with s-like spin": {"all_electron_a_in_HSE06_MHz": -180, "VASP's_error_percent": {"HSE06": 0, "r²SCAN": -8, "PBEsol": 1}}, "VASP's_error_in_b_in_HSE06_percent": -4}}, "¹³C": {"I": "1/2", "γ/2π_MHz/T": 10.708, "natural_abundance_percent": 1.07, "tests_on_radicals": {"with s-like spin": {"all_electron_a_in_HSE06_MHz": 288, "VASP's_error_percent": {"HSE06": 1, "r²SCAN": 9, "PBEsol": 5}}, "with pure p spin": {"all_electron_a_in_HSE06_MHz": 83.2, "VASP's_error_percent": {"HSE06": 5, "r²SCAN": 40, "PBEsol": 19}}, "VASP's_error_in_b_in_HSE06_percent": 3}}}, "about_the_shells": "No symmetry was imposed on the runs. The approximate point group has those of the crystal's operations that keep the nearby atoms within 0.07 Å (0.2 Å in a flexible network, if its bonds match), and the main spins and their couplings within 15%, in HSE06 or on a mesh if one was run. Spins and tensors are averaged over it, since the supercell and its k-point often have less symmetry than the defect. Where they split like nuclei by more than that, the group found is too low. A shell is the nuclei of one element that lie about as far from the defect's middle and whose principal values match within about 5% of the largest, by symmetry or by chance. Its values are their mean, and its place, neighbours and axis are those of one of them. Only the defect's own atoms, those with the most spin and the most strongly coupled are given, and none that lies nearly as close to the defect's image in the next cell. The values are for one frozen structure, whose spin can be gathered on fewer atoms than ESR finds. A real centre that hops or tunnels between like distortions shows their average, and one on another of the host's sites may differ.", "approximate_point_group": "Cs", "shells": [{"nucleus": "⁹Be", "count": 1, "role": "the defect's own", "place_Å": "0.00 0.00 0.00", "from_the_nearest_atom_with_the_most_spin_Å": 2.03, "neighbours": "6 C at 1.95 to 2.07 Å", "spin_on_each_atom": {"HSE06": 0.131, "DD-PBE0": 0.129, "r²SCAN": 0.114, "PBEsol": 0.123}, "spin_in_its_sphere_in_HSE06": {"s": -0.001, "p": 0.079}, "isotropic_a_MHz": {"HSE06": 4.33, "DD-PBE0": 3.16, "r²SCAN": 5.49, "PBEsol": 1.09}, "axial_b_MHz": {"HSE06": -3.16, "DD-PBE0": -3.05, "r²SCAN": -2.92, "PBEsol": -2.62}, "principal_values_in_HSE06_MHz": [8.18, 6.8, -2.0], "axis_of_b_in_HSE06": "0.69 -0.51 0.51", "quadrupole_coupling_eQVzz/h_MHz": {"HSE06": 1.19, "DD-PBE0": 1.15, "r²SCAN": 1.14, "PBEsol": 1.02}, "η_in_HSE06": 0.01}, {"nucleus": "¹³C", "count": 1, "role": "the one with the most spin in HSE06", "place_Å": "-0.55 1.38 -1.38", "neighbours": "3 C at 1.50 to 1.51 Å and 1 Be at 2.03 Å", "spin_on_each_atom": {"HSE06": 0.271, "DD-PBE0": 0.252, "r²SCAN": 0.263, "PBEsol": 0.188}, "spin_in_its_sphere_in_HSE06": {"s": 0.016, "p": 0.164}, "isotropic_a_MHz": {"HSE06": 75.6, "DD-PBE0": 68.0, "r²SCAN": 92.8, "PBEsol": 45.3}, "core's_part_of_a_in_HSE06_MHz": -33.8, "axial_b_MHz": {"HSE06": 30.0, "DD-PBE0": 28.2, "r²SCAN": 30.3, "PBEsol": 21.0}, "principal_values_in_HSE06_MHz": [136, 46.2, 45.1], "axis_of_b_in_HSE06": "0.59 -0.57 0.57"}, {"nucleus": "¹³C", "count": 1, "place_Å": "0.50 -1.42 1.42", "from_the_nearest_atom_with_the_most_spin_Å": 4.1, "neighbours": "3 C at 1.50 to 1.51 Å", "spin_on_each_atom": {"HSE06": 0.245, "DD-PBE0": 0.233, "r²SCAN": 0.266, "PBEsol": 0.199}, "spin_in_its_sphere_in_HSE06": {"s": 0.014, "p": 0.147}, "isotropic_a_MHz": {"HSE06": 67.7, "DD-PBE0": 63.0, "r²SCAN": 96.8, "PBEsol": 51.1}, "core's_part_of_a_in_HSE06_MHz": -30.4, "axial_b_MHz": {"HSE06": 26.9, "DD-PBE0": 25.8, "r²SCAN": 30.4, "PBEsol": 22.1}, "principal_values_in_HSE06_MHz": [121, 41.5, 40.1], "axis_of_b_in_HSE06": "0.59 -0.57 0.57"}, {"nucleus": "¹³C", "count": 2, "place_Å": "1.31 -0.54 -1.34", "from_the_nearest_atom_with_the_most_spin_Å": 2.67, "neighbours": "3 C at 1.51 to 1.53 Å and 1 Be at 1.95 Å", "spin_on_each_atom": {"HSE06": 0.054, "DD-PBE0": 0.048, "r²SCAN": 0.043, "PBEsol": 0.037}, "spin_in_its_sphere_in_HSE06": {"s": 0.004, "p": 0.031}, "isotropic_a_MHz": {"HSE06": 25.2, "DD-PBE0": 21.1, "r²SCAN": 23.8, "PBEsol": 12.4}, "core's_part_of_a_in_HSE06_MHz": -6.17, "axial_b_MHz": {"HSE06": 6.14, "DD-PBE0": 5.46, "r²SCAN": 5.21, "PBEsol": 4.25}, "principal_values_in_HSE06_MHz": [37.5, 19.3, 18.8], "axis_of_b_in_HSE06": "0.64 -0.58 -0.50"}, {"nucleus": "¹³C", "count": 2, "place_Å": "-2.27 1.32 -3.11", "from_the_nearest_atom_with_the_most_spin_Å": 2.43, "neighbours": "4 C at 1.54 to 1.56 Å", "spin_on_each_atom": {"HSE06": 0.021, "DD-PBE0": 0.02, "r²SCAN": 0.021, "PBEsol": 0.018}, "spin_in_its_sphere_in_HSE06": {"s": 0.002, "p": 0.014}, "isotropic_a_MHz": {"HSE06": 14.4, "DD-PBE0": 13.3, "r²SCAN": 15.5, "PBEsol": 9.74}, "core's_part_of_a_in_HSE06_MHz": -2.63, "axial_b_MHz": {"HSE06": 2.82, "DD-PBE0": 2.75, "r²SCAN": 2.84, "PBEsol": 2.42}, "principal_values_in_HSE06_MHz": [20.1, 11.6, 11.6], "axis_of_b_in_HSE06": "0.59 -0.48 0.65"}, {"nucleus": "¹³C", "count": 2, "place_Å": "2.21 -3.15 1.37", "from_the_nearest_atom_with_the_most_spin_Å": 5.97, "neighbours": "4 C at 1.53 to 1.56 Å", "spin_on_each_atom": {"HSE06": 0.018, "DD-PBE0": 0.018, "r²SCAN": 0.019, "PBEsol": 0.017}, "spin_in_its_sphere_in_HSE06": {"s": 0.002, "p": 0.011}, "isotropic_a_MHz": {"HSE06": 13.0, "DD-PBE0": 12.2, "r²SCAN": 15.5, "PBEsol": 10.4}, "core's_part_of_a_in_HSE06_MHz": -2.2, "axial_b_MHz": {"HSE06": 2.41, "DD-PBE0": 2.39, "r²SCAN": 2.58, "PBEsol": 2.22}, "principal_values_in_HSE06_MHz": [17.8, 10.6, 10.5], "axis_of_b_in_HSE06": "-0.58 0.66 -0.48"}, {"nucleus": "¹³C", "count": 1, "place_Å": "-0.48 3.10 -3.10", "from_the_nearest_atom_with_the_most_spin_Å": 2.44, "neighbours": "4 C at 1.54 to 1.57 Å", "spin_on_each_atom": {"HSE06": 0.019, "DD-PBE0": 0.019, "r²SCAN": 0.02, "PBEsol": 0.018}, "spin_in_its_sphere_in_HSE06": {"s": 0.002, "p": 0.013}, "isotropic_a_MHz": {"HSE06": 12.3, "DD-PBE0": 11.4, "r²SCAN": 14.0, "PBEsol": 8.27}, "core's_part_of_a_in_HSE06_MHz": -2.58, "axial_b_MHz": {"HSE06": 2.51, "DD-PBE0": 2.5, "r²SCAN": 2.64, "PBEsol": 2.41}, "principal_values_in_HSE06_MHz": [17.3, 9.97, 9.65], "axis_of_b_in_HSE06": "0.57 -0.58 0.58"}, {"nucleus": "¹³C", "count": 4, "place_Å": "2.19 -1.36 -0.42", "from_the_nearest_atom_with_the_most_spin_Å": 3.99, "neighbours": "4 C at 1.52 to 1.56 Å", "spin_on_each_atom": {"HSE06": 0.015, "DD-PBE0": 0.015, "r²SCAN": 0.015, "PBEsol": 0.017}, "spin_in_its_sphere_in_HSE06": {"s": 0.002, "p": 0.008}, "isotropic_a_MHz": {"HSE06": 12.6, "DD-PBE0": 12.1, "r²SCAN": 12.8, "PBEsol": 10.5}, "core's_part_of_a_in_HSE06_MHz": -1.43, "axial_b_MHz": {"HSE06": 1.82, "DD-PBE0": 1.89, "r²SCAN": 1.94, "PBEsol": 2.05}, "principal_values_in_HSE06_MHz": [16.3, 11.3, 10.3], "axis_of_b_in_HSE06": "0.96 -0.26 0.12"}], "agreement_between_methods": {"about": "Each is against HSE06. The overlap is 1 − Σ|s − s′|/Σ(|s| + |s′|) over all atoms, and is 1 where their spins are the same. The counts and the mean are over the shells above that have a principal value of 5 MHz or more in HSE06, and the mean is of the changes' sizes, in the principal value whose axis lies nearest to that of HSE06's largest.", "DD-PBE0": {"overlap_of_the_atoms'_spins": 0.96, "shells_with_the_same_sign_of_a": "8 of 8", "same_strongest_shell": true, "mean_change_in_the_largest_principal_value_percent": 8}, "r²SCAN": {"overlap_of_the_atoms'_spins": 0.92, "shells_with_the_same_sign_of_a": "8 of 8", "same_strongest_shell": false, "mean_change_in_the_largest_principal_value_percent": 12}, "PBEsol": {"overlap_of_the_atoms'_spins": 0.84, "shells_with_the_same_sign_of_a": "8 of 8", "same_strongest_shell": false, "mean_change_in_the_largest_principal_value_percent": 28}}, "host_crystal": {"space_group": "Fd-3m", "primitive_cell_Å": ["0.0000 1.7799 -1.7799", "-1.7799 -1.7799 0.0000", "0.0000 1.7799 1.7799"], "supercell_matrix": [[-3, 0, 3], [-3, 0, -3], [-3, -6, -3]], "nearest_image_Å": 10.7}, "run_times": ["a rough start in PBEsol or PBEsol+U, an HSE06 relaxation, and the couplings in HSE06 and then in the three other methods, in VASP (215 atoms): 10,966 s on 16 vCPUs (Intel Xeon)."]}